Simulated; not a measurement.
{"material": "amorphous W₆₈Fe₁₆Mo₁₆", "nominal_atomic_percent": {"Fe": 16.0, "Mo": 16.0, "W": 68.0}, "how_its_cells_were_made": "The learned potential PET-OMat-S 1.0 cooled 6 melts of about 100 atoms (starting temperature 2800 to 2900 K) at 22 to 65 K/ps, with its pressure corrected to DFT's, to 45% of their starting temperature, and then to 300 K in a few ps. VASP, in r²SCAN at one k-point, with collinear spin from a ferromagnetic start, then relaxed each glass's atoms and volume at 0 K. So fast a quench leaves more disorder than a real glass has, and the composition may really crystallise or unmix.", "cell": "Number 1 of 6. One cell's values scatter about the glass's.", "atoms_in_the_cell": {"Fe": 16, "Mo": 16, "W": 68}, "structure": {"method": "A learned potential's quench, relaxed in r²SCAN by VASP.", "cubic_cell_side_angstrom": 11.596, "positions_angstrom": {"Fe": [[9.31, 11.1, 1.0], [8.54, 0.37, 6.82], [10.5, 1.13, 4.63], [8.72, 1.24, 2.8], [11.39, 0.34, 11.43], [7.49, 8.95, 4.23], [2.13, 0.61, 10.49], [0.81, 5.64, 1.43], [5.32, 9.62, 9.21], [8.97, 5.03, 4.56], [0.09, 10.14, 1.65], [3.43, 8.17, 7.32], [9.21, 10.59, 8.52], [7.37, 10.78, 2.48], [5.53, 10.54, 4.25], [8.01, 11.35, 4.69]], "Mo": [[0.3, 7.21, 10.54], [1.06, 2.95, 1.04], [7.66, 6.83, 6.34], [7.79, 8.61, 8.91], [5.54, 7.34, 8.1], [3.06, 9.76, 2.25], [1.84, 5.02, 10.53], [3.88, 6.84, 3.23], [1.16, 8.07, 2.87], [9.51, 2.58, 0.47], [9.08, 5.68, 1.94], [7.57, 4.91, 11.39], [9.55, 7.5, 3.97], [11.02, 3.6, 5.44], [2.32, 4.7, 3.62], [6.89, 10.09, 11.41]], "W": [[0.02, 4.75, 8.52], [3.41, 0.84, 7.91], [1.27, 2.27, 3.81], [10.81, 11.06, 6.34], [10.48, 3.51, 2.72], [6.58, 3.93, 5.63], [0.93, 11.01, 4.02], [11.08, 0.92, 2.21], [11.57, 2.52, 10.24], [9.08, 0.9, 10.03], [9.74, 6.72, 8.72], [1.63, 4.53, 6.18], [4.84, 5.26, 10.48], [3.44, 0.39, 4.71], [6.65, 0.11, 8.82], [5.9, 1.03, 6.17], [4.59, 5.55, 5.86], [0.23, 8.62, 5.38], [4.96, 3.03, 8.1], [5.28, 8.07, 5.3], [5.03, 4.28, 3.44], [1.21, 9.61, 11.21], [9.27, 8.95, 6.29], [5.97, 7.68, 10.97], [2.26, 6.93, 5.51], [11.2, 9.01, 8.3], [7.64, 2.42, 7.85], [6.74, 5.11, 8.49], [3.18, 7.26, 0.76], [4.8, 0.58, 10.61], [3.01, 9.31, 4.69], [5.89, 5.96, 1.44], [4.95, 0.0, 1.74], [3.79, 2.86, 5.64], [6.15, 1.63, 3.58], [10.68, 4.98, 11.4], [3.28, 5.17, 8.21], [9.93, 10.14, 3.5], [1.78, 10.41, 6.72], [6.94, 9.82, 6.68], [4.53, 10.37, 6.84], [7.22, 1.03, 0.7], [8.08, 8.38, 1.75], [8.71, 7.28, 11.05], [2.09, 0.43, 1.42], [8.53, 2.4, 5.12], [3.99, 9.78, 11.47], [10.09, 9.63, 10.71], [10.74, 6.42, 6.3], [5.51, 3.06, 0.91], [9.08, 4.49, 7.02], [0.26, 11.58, 8.91], [7.59, 3.69, 2.67], [2.75, 10.08, 9.11], [3.39, 2.86, 10.59], [3.36, 7.58, 9.82], [6.58, 2.68, 10.22], [1.18, 1.39, 6.24], [1.86, 2.8, 8.38], [10.73, 7.77, 1.26], [3.34, 4.7, 1.2], [1.31, 7.05, 8.05], [10.43, 2.06, 7.65], [6.86, 6.39, 3.85], [11.58, 5.92, 3.83], [5.54, 8.72, 2.17], [3.54, 2.3, 2.53], [9.11, 3.84, 9.61]]}}, "density": {"method": "The volume that VASP's r²SCAN gave after the learned potential's quench.", "known_error": "Against 31 measured amorphous metals it was 3% high on average, and its root-mean-square error in a change was 9%.", "g_per_cm3": 15.9}}